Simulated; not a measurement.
{"formula": "RbIrH2Cl8", "space_group": "P-1", "property": "effective masses", "method": {"name": "r²SCAN+rVV10 without spin–orbit coupling or phonons, as the bare bands' conductivity masses, averaged over each edge's carriers at 300 K", "program": "The DFT code and BoltzTraP2 26.3.1"}, "notes": ["A carrier's mass is the harmonic mean over directions.", "The distance to the next band is the least at one k-point, among the states within 0.1 eV of the edge.", "Spin–orbit coupling on its heavy atoms can change the masses markedly.", "The moments are held in their order, which a real crystal may have lost at 300 K. Another order, even of nearly the same energy, can halve or double a heavy mass.", "Values are capped at 50 mₑ. A heavier mass is only rough, and the interpolation's noise can make it far too light.", "The remaining notes are on the crystal's structure and ground state.", "The ground state's two gaps alone don't show whether spin–orbit coupling has inverted the bands.", "Without a U, the gap in r²SCAN+rVV10 of a compound with moments on an open d shell can be several times too narrow.", "The magnetic orders were compared without spin–orbit coupling, which is strong on Ir, and can change which is lowest.", "r²SCAN+rVV10 can choose the wrong magnetic order, or give one to a crystal that really has none."], "caution": "Some of these results are doubtful; see the notes after them.", "structure": {"cell": {"a": 5.92, "b": 6.186, "c": 7.757, "alpha": 83.9, "beta": 77.21, "gamma": 79.31}, "sites": [["Rb", "1a", 0, 0, 0], ["Ir", "1f", 0.5, 0, 0.5], ["H", "2i", 0.3778, 0.4121, 0.1977], ["Cl", "2i", 0.1333, 0.1991, 0.5445], ["Cl", "2i", 0.2062, 0.456, 0.1102], ["Cl", "2i", 0.3522, 0.6954, 0.6544], ["Cl", "2i", 0.4531, 0.8888, 0.2351]], "relaxed_in": "r²SCAN+rVV10", "starting_structure": "a calculated one from the Alexandria database"}, "values": {"electron_mass_mₑ": 26, "electron_masses_by_direction_mₑ": {"at 7° from b": 17, "at 21° from [10−1]": 26, "at 13° from [101]": "over 50"}, "electron_density_of_states_mass_mₑ": 15, "effective_density_of_conduction_states_at_300_K_per_cm3": 1.4e+21, "distance_to_the_next_conduction_band_of_its_spin_eV": 0.0, "hole_mass_mₑ": 6.7, "hole_masses_by_direction_mₑ": {"at 2° from b": 2.9, "along [10−1]": 15, "at 19° from [101]": 31}, "hole_density_of_states_mass_mₑ": 8.5, "effective_density_of_valence_states_at_300_K_per_cm3": 6.2e+20, "distance_to_the_next_valence_band_of_its_spin_eV": 0.16}, "ground_state": {"method": "r²SCAN+rVV10", "program": "dft", "energy_above_hull_meV_per_atom": 19, "magnetic_order": "antiferromagnetic"}, "notes_on_the_results": {"notes": ["Electrons: 16.6 mₑ at 7° from b, 26.1 at 21° from [10−1] and 68 at 13° from [101], with a harmonic mean of 26.5. Their density-of-states mass, with all bands and valleys, is 14.9 mₑ. At the edge's own wavevector, the next band of its spin lies 0.11 eV higher. Among the states within 0.1 eV of the edge, that vertical distance falls to zero.", "The gap of these bands, 0.23 eV, is well under HSE06's, 1.21, so their edges may be other states than the real ones, or have other shapes.", "The magnetic cell is twice as large as the crystal's primitive cell. That folds the bands, so the next band can be the same one, brought from another wavevector.", "The remaining notes are on the crystal's structure and ground state.", "By the formula's charges, its Ir has four 5d electrons, and in an octahedron spin–orbit coupling usually leaves such an ion with no moment (J = 0). So the real crystal may well have no moments on Ir, and no order of them. In our tests K₂OsBr₆ and Ba₂YIrO₆ kept their moments even with the coupling, though both are really non-magnetic (Warzanowski et al., doi:10.1103/PhysRevB.108.125120, 2023; and Hammerath et al., arXiv:1707.06027, 2017)."], "on_the_method": {"known_error": "We have no test on magnets or on bands as narrow as its electrons' and holes', whose masses depend strongly on the functional, and whose real carriers often hop as small polarons."}}, "run_times": {"this_property": ["r²SCAN+rVV10 single point with band energies, 5 runs (24 atoms, 168 k-points, spin-polarised): from 73 s (bands at 2 k-points) to 8.6 min (bands at 320 k-points) on 16 vCPUs, summing to 17 min.", "BoltzTraP2, band interpolation and Boltzmann transport (24 atoms, 10 bands, 311 irreducible k-points): 3 s on 4 vCPUs (Intel Xeon).", "Together these used 4.6 vCPU-hours."]}}